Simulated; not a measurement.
{"formula": "ZnBeGe2N4", "space_group": "I-4", "property": "point defect", "of": {"defect": "Al on Zn's site"}, "method": {"name": "r²SCAN supercell at one k-point, searched from several starting structures in PBEsol, corrected for its size, and set against HSE06's band edges", "program": "VASP 6.6.1, with our DFT code for the band edges and the permittivity, and pydefect 0.10.1 for the correction"}, "notes": ["Charges from +1 to −1 were calculated, in a supercell of 80 atoms whose images lie 9.7 Å apart. There, at one mean-value k-point, away from Γ, VASP relaxed eight defect structures with PBEsol, and then, with r²SCAN, the best at each charge that the defect held. A relaxation stops, often at its first step in the second functional, once it is predicted to gain under 4 meV more in the first or 8 meV in the second, and that gain is counted. One that runs out of steps may have up to 50 meV left. The size correction (after Kumagai and Oba) uses a static permittivity of 9.7 to 9.8 by axis.", "The remaining notes are on the crystal's structure and ground state.", "The gap in r²SCAN is typically 20 to 30% too narrow, by our tests."], "caution": "Some of these results are doubtful; see the notes after them.", "structure": {"cell": {"a": 4.352, "c": 8.648}, "sites": [["Zn", "2a", 0, 0, 0], ["Be", "2c", 0, 0.5, 0.25], ["Ge", "2b", 0, 0, 0.5], ["Ge", "2d", 0, 0.5, 0.75], ["N", "8g", 0.2286, 0.2429, 0.3658]], "relaxed_in": "r²SCAN", "starting_structure": "a calculated one from the Open Quantum Materials Database"}, "values": {"host_band_gap_eV": 3.83, "stable_charges": [1, 0], "transition_levels": [{"charges": "+1/0", "above_valence_band_eV": 3.79, "below_conduction_band_eV": 0.04, "kind": "shallow donor"}], "formation_energy_with_fermi_level_at_valence_band_top_eV": {"+1": -1.92, "0": 1.87}, "formation_energy_with_fermi_level_in_mid_gap_eV": 0.0, "growth_for_these_energies": {"chemical_potentials_from_elements_at_0_K_eV": {"Al": -2.59, "Zn": 0.0}, "in_equilibrium_with": ["the phases into which the crystal would decompose, in its place", "elemental Ge", "elemental Zn", "solid ZnGeN₂ from the Materials Project", "solid AlN from the Materials Project"]}}, "ground_state": {"method": "r²SCAN", "program": "our DFT code", "energy_above_hull_meV_per_atom": 38, "magnetic_order": "none"}, "notes_on_the_results": {"notes": ["Aligned by the mean electrostatic potential, HSE06's valence-band top lies 0.63 eV below r²SCAN's, and its conduction-band bottom 0.23 eV above r²SCAN's, whose gap is 2.96 eV with the supercell's settings. Unless it is said below, a deep level stays put while those edges move, so its depth changes by that edge's shift.", "The level (+1/0) is shallow: no deeper state of its electron was found by a search that began in PBEsol, and a hydrogen-like model with a calculated band mass of 0.27 free-electron masses binds it by roughly 0.039 eV.", "At a charge of +1, it has 4 N at 1.89 Å, where Zn had 4 N at 2.00 Å.", "By these energies the crystal can't form from N₂ at 1000 K and 1 bar (−1.03 eV for N), so, of the growths that its competing phases allow, the one that needs the least of that gas is taken, whether or not it is the best. These energies put the crystal 38 meV per atom above its competing phases of other formulas, so it is taken as level with them, which narrows the chemical potentials' range or fixes them.", "With the Fermi level at the valence-band top, the formation energy is 6.48 eV at a charge of −1. By these runs that charge is never stable, and in a larger cell the defect may not keep it.", "With the Fermi level less than 1.92 eV above the valence-band top its energy is below zero, so it would form until it had pushed the Fermi level back.", "Only the nearest neighbours are listed, so longer bonds may be left out. HSE06 often makes so wide a gap too narrow, by a few tenths of an eV or, in the widest, by over 2 eV, so levels may lie further from one edge or both than is given, and one just inside the true gap may be missed. The edges' error also passes into the formation energies of charged states, and of those with a shallow or localised carrier."], "on_the_method": {"known_error": "Twenty donors' levels were 0.15 eV from measured ones on average, but the seven deeper than 0.1 eV were 0.4 off and the worst 1.4; formation energies were 0.5 eV off for Schottky and Frenkel pairs, nearly all in halides, and a like calculation of neutral oxygen vacancies was 0.8 eV off."}}, "run_times": {"this_property": ["Our DFT code, r²SCAN single point (8 atoms, 128 k-points): 4 s on 4 vCPUs (AMD EPYC 9R45).", "Our DFT code, HSE06 single point (8 atoms, 128 k-points): 15 s on 16 vCPUs (AMD EPYC).", "Our DFT code, r²SCAN single point with band energies (8 atoms, 245 k-points, bands at 4 k-points): 8 s on 4 vCPUs (AMD EPYC).", "Our DFT code, r²SCAN DFPT Γ-point phonons, permittivity and Born charges with their ground state (8 atoms, 6×6×6 k-mesh, further k-points of its own for the field's response): 18 s on 16 vCPUs (AMD EPYC).", "pydefect, finite-size charge corrections, 7 runs: 2 to 3 s each on 4 vCPUs (AMD EPYC), summing to 15 s.", "Its runs, timed or not, include those on the perfect crystal, and any on an element, but not those behind its hull of competing phases."]}}